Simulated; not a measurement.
{"series": "A free film of Hf0.5Zr0.5O2 with faces that come from the fluorite cube's {110}, 8 layers of cations thick, at +3% biaxial strain, bare", "what_changes": "the phase and its face", "about": "These values are gathered from the members' own records, and the series may have further members that aren't given here. A pair of members is compared in the methods that have both. The methods disagree on it if two put it in opposite orders, each by more than any stated margin, and it's otherwise too close to tell if one is within that margin. Signs are counted likewise. A percentage is null where the mean size is within the margin. Agreement between methods doesn't show that they're right.", "quantities": [{"quantity": "the mean surface energy of its two faces, in J/m²", "methods_and_checks": ["Single points, in VASP unless another code is named, on r²SCAN+rVV10 structures that the learned potential PET-MAD searched, at 0 K with static nuclei. One-shot HSE06 is HSE06's energy and levels on r²SCAN+rVV10's orbitals, without self-consistency. r²SCAN+rVV10's bare surface energies, as means over Wulff shapes, against 17 measured on oxides, nearly all by calorimetry on powders: 28% off on average (our mark is 25%), and 7 are too large in size; the changes between them are 79% off (mark 50%), and 37 of 49 go the right way. This missed our marks. The measurements disagree too: monoclinic ZrO2 has 3.45 J/m² by its heat of solution (Radha et al., 2009), and 1.93 by that of adsorbing water (Drazin and Castro, 2015). r²SCAN+rVV10's shifts of the outer atoms, against 18 from diffraction on TiO2, Al2O3, MgO and ZnO: 64% off on average (our mark is 40%), and 12 are too large in size; 16 of 18 have the right sign. This missed our marks. A search with twice the effort, from another seed, found a lower form, by over 0.02 J/m², in 0 of 40 bare films that keep their phase. The largest gain was 0.00 J/m², or 0% of their mean surface energy. The records give the forms so found, but a film with no such start may have missed as much."], "members": [{"member": "monoclinic (P2₁/c), (-101)", "r²SCAN+rVV10": 1.56, "r²SCAN": 1.371, "PBEsol": 1.244, "LDA": 1.39, "one-shot HSE06": 1.256, "HSE06": 1.252, "PBEsol in Quantum ESPRESSO": 1.232}, {"member": "monoclinic (P2₁/c), (011)", "r²SCAN+rVV10": 1.748, "r²SCAN": 1.535, "PBEsol": 1.432, "LDA": 1.613, "one-shot HSE06": 1.407, "HSE06": 1.405}, {"member": "monoclinic (P2₁/c), (110)", "r²SCAN+rVV10": 1.693, "r²SCAN": 1.48, "PBEsol": 1.362, "LDA": 1.544, "one-shot HSE06": 1.359, "HSE06": 1.356}, {"member": "polar orthorhombic (Pca2₁), (011)", "note": "It has left its phase, as it was cut."}, {"member": "polar orthorhombic (Pca2₁), (101)", "note": "A film that we count as having left this phase is 0.12 J/m² lower in r²SCAN+rVV10. Its faces have over 11 μC/cm² of uncancelled charge. Any faces with which it leaves its phase are passed over, so its faces needn't be those that it has at other thicknesses. It may be partway to the tetragonal (P4₂/nmc) phase, whose crystal, turned and evenly strained, fits its middle better than its own does: the atoms are a root-mean-square 0.30 Å off, against 0.33."}, {"member": "polar orthorhombic (Pca2₁), (110)", "r²SCAN+rVV10": 1.798, "r²SCAN": 1.572, "PBEsol": 1.45, "LDA": 1.634, "one-shot HSE06": 1.448, "HSE06": 1.445}, {"member": "tetragonal (P4₂/nmc), (100)", "note": "A film that we count as having left this phase is 0.34 J/m² lower in r²SCAN+rVV10. Any faces with which it leaves its phase are passed over, so its faces needn't be those that it has at other thicknesses.", "r²SCAN+rVV10": 1.957, "r²SCAN": 1.719, "PBEsol": 1.58, "LDA": 1.802, "one-shot HSE06": 1.581, "HSE06": 1.576}, {"member": "tetragonal (P4₂/nmc), (112)", "note": "A film that we count as having left this phase is 0.18 J/m² lower in r²SCAN+rVV10. Any faces with which it leaves its phase are passed over, so its faces needn't be those that it has at other thicknesses.", "r²SCAN+rVV10": 1.89, "r²SCAN": 1.646, "PBEsol": 1.528, "LDA": 1.747, "one-shot HSE06": 1.491, "HSE06": 1.489}], "agreement": {"margin": 0.02, "all methods": {"on_each_member's_sign": {"agree": 6, "disagree": 0}, "on_each_pair's_order": {"agree": 14, "disagree": 0, "too_close_to_tell": 1}}, "r²SCAN against r²SCAN+rVV10": {"on_each_member's_sign": {"agree": 6, "disagree": 0}, "on_each_pair's_order": {"agree": 15, "disagree": 0}, "mean_difference": -0.221, "mean_absolute_difference_as_percent_of_the_mean_size": 12.4, "mean_absolute_difference_in_changes_between_members_as_percent_of_their_mean_size": 13.8}, "PBEsol against r²SCAN+rVV10": {"on_each_member's_sign": {"agree": 6, "disagree": 0}, "on_each_pair's_order": {"agree": 14, "disagree": 0, "too_close_to_tell": 1}, "mean_difference": -0.342, "mean_absolute_difference_as_percent_of_the_mean_size": 19.3, "mean_absolute_difference_in_changes_between_members_as_percent_of_their_mean_size": 17.5}, "LDA against r²SCAN+rVV10": {"on_each_member's_sign": {"agree": 6, "disagree": 0}, "on_each_pair's_order": {"agree": 15, "disagree": 0}, "mean_difference": -0.153, "mean_absolute_difference_as_percent_of_the_mean_size": 8.6, "mean_absolute_difference_in_changes_between_members_as_percent_of_their_mean_size": 9.3}, "one-shot HSE06 against r²SCAN+rVV10": {"on_each_member's_sign": {"agree": 6, "disagree": 0}, "on_each_pair's_order": {"agree": 15, "disagree": 0}, "mean_difference": -0.351, "mean_absolute_difference_as_percent_of_the_mean_size": 19.8, "mean_absolute_difference_in_changes_between_members_as_percent_of_their_mean_size": 23.2}, "HSE06 against r²SCAN+rVV10": {"on_each_member's_sign": {"agree": 6, "disagree": 0}, "on_each_pair's_order": {"agree": 15, "disagree": 0}, "mean_difference": -0.354, "mean_absolute_difference_as_percent_of_the_mean_size": 19.9, "mean_absolute_difference_in_changes_between_members_as_percent_of_their_mean_size": 23.1}}}, {"quantity": "the film's energy over the compound's usual crystal, in meV per cation", "methods_and_checks": ["Single points, in VASP unless another code is named, on r²SCAN+rVV10 structures that the learned potential PET-MAD searched, at 0 K with static nuclei. One-shot HSE06 is HSE06's energy and levels on r²SCAN+rVV10's orbitals, without self-consistency. r²SCAN+rVV10's bare surface energies, as means over Wulff shapes, against 17 measured on oxides, nearly all by calorimetry on powders: 28% off on average (our mark is 25%), and 7 are too large in size; the changes between them are 79% off (mark 50%), and 37 of 49 go the right way. This missed our marks. The measurements disagree too: monoclinic ZrO2 has 3.45 J/m² by its heat of solution (Radha et al., 2009), and 1.93 by that of adsorbing water (Drazin and Castro, 2015). r²SCAN+rVV10's shifts of the outer atoms, against 18 from diffraction on TiO2, Al2O3, MgO and ZnO: 64% off on average (our mark is 40%), and 12 are too large in size; 16 of 18 have the right sign. This missed our marks. A search with twice the effort, from another seed, found a lower form, by over 0.02 J/m², in 0 of 40 bare films that keep their phase. The largest gain was 0.00 J/m², or 0% of their mean surface energy. The records give the forms so found, but a film with no such start may have missed as much."], "members": [{"member": "monoclinic (P2₁/c), (-101)", "r²SCAN+rVV10": 525.0, "r²SCAN": 463.4, "PBEsol": 440.5, "LDA": 518.3, "one-shot HSE06": 446.9, "HSE06": 445.9}, {"member": "monoclinic (P2₁/c), (011)", "r²SCAN+rVV10": 602.6, "r²SCAN": 523.6, "PBEsol": 503.7, "LDA": 592.6, "one-shot HSE06": 490.2, "HSE06": 489.3}, {"member": "monoclinic (P2₁/c), (110)", "r²SCAN+rVV10": 601.1, "r²SCAN": 519.9, "PBEsol": 496.8, "LDA": 591.3, "one-shot HSE06": 489.6, "HSE06": 488.1}, {"member": "polar orthorhombic (Pca2₁), (011)", "note": "It has left its phase, as it was cut.", "r²SCAN+rVV10": 624.3, "r²SCAN": 544.3, "PBEsol": 519.8, "LDA": 615.3, "one-shot HSE06": 517.4, "HSE06": 515.0}, {"member": "polar orthorhombic (Pca2₁), (101)", "note": "A film that we count as having left this phase is 0.12 J/m² lower in r²SCAN+rVV10. Its faces have over 11 μC/cm² of uncancelled charge. Any faces with which it leaves its phase are passed over, so its faces needn't be those that it has at other thicknesses. It may be partway to the tetragonal (P4₂/nmc) phase, whose crystal, turned and evenly strained, fits its middle better than its own does: the atoms are a root-mean-square 0.30 Å off, against 0.33.", "r²SCAN+rVV10": 707.7, "r²SCAN": 640.6, "PBEsol": 610.9, "LDA": 685.3, "one-shot HSE06": 611.8, "HSE06": 610.2}, {"member": "polar orthorhombic (Pca2₁), (110)", "r²SCAN+rVV10": 664.8, "r²SCAN": 597.9, "PBEsol": 577.7, "LDA": 663.5, "one-shot HSE06": 582.7, "HSE06": 582.2}, {"member": "tetragonal (P4₂/nmc), (100)", "note": "A film that we count as having left this phase is 0.34 J/m² lower in r²SCAN+rVV10. Any faces with which it leaves its phase are passed over, so its faces needn't be those that it has at other thicknesses.", "r²SCAN+rVV10": 738.1, "r²SCAN": 670.2, "PBEsol": 640.0, "LDA": 719.8, "one-shot HSE06": 643.2, "HSE06": 640.8}, {"member": "tetragonal (P4₂/nmc), (112)", "note": "A film that we count as having left this phase is 0.18 J/m² lower in r²SCAN+rVV10. Any faces with which it leaves its phase are passed over, so its faces needn't be those that it has at other thicknesses.", "r²SCAN+rVV10": 715.1, "r²SCAN": 649.3, "PBEsol": 616.6, "LDA": 690.1, "one-shot HSE06": 621.1, "HSE06": 619.8}], "agreement": {"margin": 3.0, "all methods": {"on_each_member's_sign": {"agree": 8, "disagree": 0}, "on_each_pair's_order": {"agree": 27, "disagree": 0, "too_close_to_tell": 1}}, "r²SCAN against r²SCAN+rVV10": {"on_each_member's_sign": {"agree": 8, "disagree": 0}, "on_each_pair's_order": {"agree": 27, "disagree": 0, "too_close_to_tell": 1}, "mean_difference": -71.2, "mean_absolute_difference_as_percent_of_the_mean_size": 11.0, "mean_absolute_difference_in_changes_between_members_as_percent_of_their_mean_size": 10.1}, "PBEsol against r²SCAN+rVV10": {"on_each_member's_sign": {"agree": 8, "disagree": 0}, "on_each_pair's_order": {"agree": 27, "disagree": 0, "too_close_to_tell": 1}, "mean_difference": -96.6, "mean_absolute_difference_as_percent_of_the_mean_size": 14.9, "mean_absolute_difference_in_changes_between_members_as_percent_of_their_mean_size": 9.6}, "LDA against r²SCAN+rVV10": {"on_each_member's_sign": {"agree": 8, "disagree": 0}, "on_each_pair's_order": {"agree": 27, "disagree": 0, "too_close_to_tell": 1}, "mean_difference": -12.8, "mean_absolute_difference_as_percent_of_the_mean_size": 2.0, "mean_absolute_difference_in_changes_between_members_as_percent_of_their_mean_size": 11.3}, "one-shot HSE06 against r²SCAN+rVV10": {"on_each_member's_sign": {"agree": 8, "disagree": 0}, "on_each_pair's_order": {"agree": 27, "disagree": 0, "too_close_to_tell": 1}, "mean_difference": -97.0, "mean_absolute_difference_as_percent_of_the_mean_size": 15.0, "mean_absolute_difference_in_changes_between_members_as_percent_of_their_mean_size": 17.7}, "HSE06 against r²SCAN+rVV10": {"on_each_member's_sign": {"agree": 8, "disagree": 0}, "on_each_pair's_order": {"agree": 27, "disagree": 0, "too_close_to_tell": 1}, "mean_difference": -98.4, "mean_absolute_difference_as_percent_of_the_mean_size": 15.2, "mean_absolute_difference_in_changes_between_members_as_percent_of_their_mean_size": 17.9}}}, {"quantity": "the film's gap, in eV", "methods_and_checks": ["Single points, in VASP unless another code is named, on r²SCAN+rVV10 structures that the learned potential PET-MAD searched, at 0 K with static nuclei. One-shot HSE06 is HSE06's energy and levels on r²SCAN+rVV10's orbitals, without self-consistency. The crystals' ionisation energies in HSE06, one-shot or self-consistent, against 9 from photoemission on oxides and GaN: 7% off on average (our mark is 10%), and 3 are too large in size; the changes between them are 71% off (mark 50%), and 24 of 27 go the right way. This missed our marks. A search with twice the effort, from another seed, found a lower form, by over 0.02 J/m², in 0 of 40 bare films that keep their phase. The largest gain was 0.00 J/m², or 0% of their mean surface energy. The records give the forms so found, but a film with no such start may have missed as much. One-shot gaps are wider than self-consistent ones by 10% in TiO2, 32% in CeO2, and within 5% of them in our other compounds that had both."], "members": [{"member": "monoclinic (P2₁/c), (-101)", "r²SCAN+rVV10": 4.53, "one-shot HSE06": 5.74, "HSE06": 5.61}, {"member": "monoclinic (P2₁/c), (011)", "r²SCAN+rVV10": 4.11, "one-shot HSE06": 5.28, "HSE06": 5.15}, {"member": "monoclinic (P2₁/c), (110)", "r²SCAN+rVV10": 4.19, "one-shot HSE06": 5.26, "HSE06": 5.12}, {"member": "polar orthorhombic (Pca2₁), (011)", "note": "It has left its phase, as it was cut.", "r²SCAN+rVV10": 4.32, "one-shot HSE06": 5.51, "HSE06": 5.39}, {"member": "polar orthorhombic (Pca2₁), (101)", "note": "A film that we count as having left this phase is 0.12 J/m² lower in r²SCAN+rVV10. Its faces have over 11 μC/cm² of uncancelled charge. Any faces with which it leaves its phase are passed over, so its faces needn't be those that it has at other thicknesses. It may be partway to the tetragonal (P4₂/nmc) phase, whose crystal, turned and evenly strained, fits its middle better than its own does: the atoms are a root-mean-square 0.30 Å off, against 0.33.", "r²SCAN+rVV10": 3.44, "one-shot HSE06": 4.62, "HSE06": 4.43}, {"member": "polar orthorhombic (Pca2₁), (110)", "r²SCAN+rVV10": 4.19, "one-shot HSE06": 5.38, "HSE06": 5.26}, {"member": "tetragonal (P4₂/nmc), (100)", "note": "A film that we count as having left this phase is 0.34 J/m² lower in r²SCAN+rVV10. Any faces with which it leaves its phase are passed over, so its faces needn't be those that it has at other thicknesses.", "r²SCAN+rVV10": 4.15, "one-shot HSE06": 5.36, "HSE06": 5.24}, {"member": "tetragonal (P4₂/nmc), (112)", "note": "A film that we count as having left this phase is 0.18 J/m² lower in r²SCAN+rVV10. Any faces with which it leaves its phase are passed over, so its faces needn't be those that it has at other thicknesses.", "r²SCAN+rVV10": 3.94, "one-shot HSE06": 5.15, "HSE06": 5.04}], "agreement": {"margin": 0.05, "all methods": {"on_each_member's_sign": {"agree": 8, "disagree": 0}, "on_each_pair's_order": {"agree": 23, "disagree": 0, "too_close_to_tell": 5}}, "one-shot HSE06 against r²SCAN+rVV10": {"on_each_member's_sign": {"agree": 8, "disagree": 0}, "on_each_pair's_order": {"agree": 23, "disagree": 0, "too_close_to_tell": 5}, "mean_difference": 1.18, "mean_absolute_difference_as_percent_of_the_mean_size": 28.7, "mean_absolute_difference_in_changes_between_members_as_percent_of_their_mean_size": 12.9}, "HSE06 against r²SCAN+rVV10": {"on_each_member's_sign": {"agree": 8, "disagree": 0}, "on_each_pair's_order": {"agree": 23, "disagree": 0, "too_close_to_tell": 5}, "mean_difference": 1.05, "mean_absolute_difference_as_percent_of_the_mean_size": 25.5, "mean_absolute_difference_in_changes_between_members_as_percent_of_their_mean_size": 18.5}}}, {"quantity": "the crystal's ionisation energy through the film's faces, as their mean, in eV", "methods_and_checks": ["Single points, in VASP unless another code is named, on r²SCAN+rVV10 structures that the learned potential PET-MAD searched, at 0 K with static nuclei. One-shot HSE06 is HSE06's energy and levels on r²SCAN+rVV10's orbitals, without self-consistency. The crystals' ionisation energies in HSE06, one-shot or self-consistent, against 9 from photoemission on oxides and GaN: 7% off on average (our mark is 10%), and 3 are too large in size; the changes between them are 71% off (mark 50%), and 24 of 27 go the right way. This missed our marks. A search with twice the effort, from another seed, found a lower form, by over 0.02 J/m², in 0 of 40 bare films that keep their phase. The largest gain was 0.00 J/m², or 0% of their mean surface energy. The records give the forms so found, but a film with no such start may have missed as much. One-shot gaps are wider than self-consistent ones by 10% in TiO2, 32% in CeO2, and within 5% of them in our other compounds that had both."], "members": [{"member": "monoclinic (P2₁/c), (-101)", "r²SCAN+rVV10": 6.54, "one-shot HSE06": 7.27, "HSE06": 7.18}, {"member": "monoclinic (P2₁/c), (011)", "r²SCAN+rVV10": 6.21, "one-shot HSE06": 6.94, "HSE06": 6.87}, {"member": "monoclinic (P2₁/c), (110)", "r²SCAN+rVV10": 6.11, "one-shot HSE06": 6.84, "HSE06": 6.76}, {"member": "polar orthorhombic (Pca2₁), (011)", "note": "It has left its phase, as it was cut."}, {"member": "polar orthorhombic (Pca2₁), (101)", "note": "A film that we count as having left this phase is 0.12 J/m² lower in r²SCAN+rVV10. Its faces have over 11 μC/cm² of uncancelled charge. Any faces with which it leaves its phase are passed over, so its faces needn't be those that it has at other thicknesses. It may be partway to the tetragonal (P4₂/nmc) phase, whose crystal, turned and evenly strained, fits its middle better than its own does: the atoms are a root-mean-square 0.30 Å off, against 0.33."}, {"member": "polar orthorhombic (Pca2₁), (110)", "r²SCAN+rVV10": 6.17, "one-shot HSE06": 6.92, "HSE06": 6.84}, {"member": "tetragonal (P4₂/nmc), (100)", "note": "A film that we count as having left this phase is 0.34 J/m² lower in r²SCAN+rVV10. Any faces with which it leaves its phase are passed over, so its faces needn't be those that it has at other thicknesses.", "r²SCAN+rVV10": 7.06, "one-shot HSE06": 7.77, "HSE06": 7.76}, {"member": "tetragonal (P4₂/nmc), (112)", "note": "A film that we count as having left this phase is 0.18 J/m² lower in r²SCAN+rVV10. Any faces with which it leaves its phase are passed over, so its faces needn't be those that it has at other thicknesses.", "r²SCAN+rVV10": 6.93, "one-shot HSE06": 7.66, "HSE06": 7.64}], "agreement": {"margin": 0.05, "all methods": {"on_each_member's_sign": {"agree": 6, "disagree": 0}, "on_each_pair's_order": {"agree": 14, "disagree": 0, "too_close_to_tell": 1}}, "one-shot HSE06 against r²SCAN+rVV10": {"on_each_member's_sign": {"agree": 6, "disagree": 0}, "on_each_pair's_order": {"agree": 14, "disagree": 0, "too_close_to_tell": 1}, "mean_difference": 0.73, "mean_absolute_difference_as_percent_of_the_mean_size": 11.2, "mean_absolute_difference_in_changes_between_members_as_percent_of_their_mean_size": 2.7}, "HSE06 against r²SCAN+rVV10": {"on_each_member's_sign": {"agree": 6, "disagree": 0}, "on_each_pair's_order": {"agree": 14, "disagree": 0, "too_close_to_tell": 1}, "mean_difference": 0.672, "mean_absolute_difference_as_percent_of_the_mean_size": 10.3, "mean_absolute_difference_in_changes_between_members_as_percent_of_their_mean_size": 6.9}}}, {"quantity": "the mean surface stress, in N/m", "methods_and_checks": ["Single points, in VASP unless another code is named, on r²SCAN+rVV10 structures that the learned potential PET-MAD searched, at 0 K with static nuclei. One-shot HSE06 is HSE06's energy and levels on r²SCAN+rVV10's orbitals, without self-consistency. It hasn't been checked against measurements. A search with twice the effort, from another seed, found a lower form, by over 0.02 J/m², in 0 of 40 bare films that keep their phase. The largest gain was 0.00 J/m², or 0% of their mean surface energy. The records give the forms so found, but a film with no such start may have missed as much."], "members": [{"member": "monoclinic (P2₁/c), (-101)", "r²SCAN+rVV10": -1.68}, {"member": "monoclinic (P2₁/c), (011)", "r²SCAN+rVV10": -0.94}, {"member": "monoclinic (P2₁/c), (110)", "r²SCAN+rVV10": -0.03}, {"member": "polar orthorhombic (Pca2₁), (011)", "note": "It has left its phase, as it was cut."}, {"member": "polar orthorhombic (Pca2₁), (101)", "note": "A film that we count as having left this phase is 0.12 J/m² lower in r²SCAN+rVV10. Its faces have over 11 μC/cm² of uncancelled charge. Any faces with which it leaves its phase are passed over, so its faces needn't be those that it has at other thicknesses. It may be partway to the tetragonal (P4₂/nmc) phase, whose crystal, turned and evenly strained, fits its middle better than its own does: the atoms are a root-mean-square 0.30 Å off, against 0.33."}, {"member": "polar orthorhombic (Pca2₁), (110)", "r²SCAN+rVV10": -0.84}, {"member": "tetragonal (P4₂/nmc), (100)", "note": "A film that we count as having left this phase is 0.34 J/m² lower in r²SCAN+rVV10. Any faces with which it leaves its phase are passed over, so its faces needn't be those that it has at other thicknesses.", "r²SCAN+rVV10": 0.84}, {"member": "tetragonal (P4₂/nmc), (112)", "note": "A film that we count as having left this phase is 0.18 J/m² lower in r²SCAN+rVV10. Any faces with which it leaves its phase are passed over, so its faces needn't be those that it has at other thicknesses.", "r²SCAN+rVV10": -1.47}]}, {"quantity": "the vacuum's level beside the polarisation's negative face, over that beside its positive one, in eV", "methods_and_checks": ["Single points, in VASP unless another code is named, on r²SCAN+rVV10 structures that the learned potential PET-MAD searched, at 0 K with static nuclei. One-shot HSE06 is HSE06's energy and levels on r²SCAN+rVV10's orbitals, without self-consistency. It hasn't been checked against measurements. A search with twice the effort, from another seed, found a lower form, by over 0.02 J/m², in 0 of 40 bare films that keep their phase. The largest gain was 0.00 J/m², or 0% of their mean surface energy. The records give the forms so found, but a film with no such start may have missed as much."], "members": [{"member": "polar orthorhombic (Pca2₁), (011)", "note": "It has left its phase, as it was cut.", "r²SCAN+rVV10": 0.01, "r²SCAN": 0.01, "PBEsol": 0.0, "LDA": 0.0}, {"member": "polar orthorhombic (Pca2₁), (101)", "note": "A film that we count as having left this phase is 0.12 J/m² lower in r²SCAN+rVV10. Its faces have over 11 μC/cm² of uncancelled charge. Any faces with which it leaves its phase are passed over, so its faces needn't be those that it has at other thicknesses. It may be partway to the tetragonal (P4₂/nmc) phase, whose crystal, turned and evenly strained, fits its middle better than its own does: the atoms are a root-mean-square 0.30 Å off, against 0.33.", "r²SCAN+rVV10": 1.07, "r²SCAN": 1.08, "PBEsol": 0.97, "LDA": 0.97}], "agreement": {"margin": 0.05, "all methods": {"on_each_member's_sign": {"agree": 1, "disagree": 0, "too_close_to_tell": 1}, "on_each_pair's_order": {"agree": 1, "disagree": 0}}, "r²SCAN against r²SCAN+rVV10": {"on_each_member's_sign": {"agree": 1, "disagree": 0, "too_close_to_tell": 1}, "on_each_pair's_order": {"agree": 1, "disagree": 0}, "mean_difference": 0.005, "mean_absolute_difference_as_percent_of_the_mean_size": 0.9, "mean_absolute_difference_in_changes_between_members_as_percent_of_their_mean_size": 0.9}, "PBEsol against r²SCAN+rVV10": {"on_each_member's_sign": {"agree": 1, "disagree": 0, "too_close_to_tell": 1}, "on_each_pair's_order": {"agree": 1, "disagree": 0}, "mean_difference": -0.055, "mean_absolute_difference_as_percent_of_the_mean_size": 10.2, "mean_absolute_difference_in_changes_between_members_as_percent_of_their_mean_size": 8.5}, "LDA against r²SCAN+rVV10": {"on_each_member's_sign": {"agree": 1, "disagree": 0, "too_close_to_tell": 1}, "on_each_pair's_order": {"agree": 1, "disagree": 0}, "mean_difference": -0.055, "mean_absolute_difference_as_percent_of_the_mean_size": 10.2, "mean_absolute_difference_in_changes_between_members_as_percent_of_their_mean_size": 8.5}}}, {"quantity": "the polar shift in the film's middle, as a percentage of the crystal's", "methods_and_checks": ["Single points, in VASP unless another code is named, on r²SCAN+rVV10 structures that the learned potential PET-MAD searched, at 0 K with static nuclei. One-shot HSE06 is HSE06's energy and levels on r²SCAN+rVV10's orbitals, without self-consistency. It hasn't been checked against measurements. A search with twice the effort, from another seed, found a lower form, by over 0.02 J/m², in 0 of 40 bare films that keep their phase. The largest gain was 0.00 J/m², or 0% of their mean surface energy. The records give the forms so found, but a film with no such start may have missed as much."], "members": [{"member": "polar orthorhombic (Pca2₁), (011)", "note": "It has left its phase, as it was cut."}, {"member": "polar orthorhombic (Pca2₁), (101)", "note": "A film that we count as having left this phase is 0.12 J/m² lower in r²SCAN+rVV10. Its faces have over 11 μC/cm² of uncancelled charge. Any faces with which it leaves its phase are passed over, so its faces needn't be those that it has at other thicknesses. It may be partway to the tetragonal (P4₂/nmc) phase, whose crystal, turned and evenly strained, fits its middle better than its own does: the atoms are a root-mean-square 0.30 Å off, against 0.33.", "r²SCAN+rVV10": 39.0}, {"member": "polar orthorhombic (Pca2₁), (110)", "r²SCAN+rVV10": 103.0}]}]}